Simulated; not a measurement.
{"formula": "Ag2Ga2Se3S", "space_group": "C2", "property": "Seebeck coefficient against doping and temperature", "of": {"carriers": "electrons"}, "method": {"name": "Boltzmann equation at a constant relaxation time, on r²SCAN's bands with spin–orbit coupling", "program": "The DFT code and BoltzTraP2 26.3.1"}, "notes": ["BoltzTraP2 interpolated the bands from 479 k-points that symmetry leaves distinct, and misses further points near the edges by about 1 meV.", "Each mass is that of one parabolic band with as many electrons and the same conductivity or Seebeck coefficient.", "The values without an axis are for grains of all orientations side by side. In so low a symmetry the axes are the conductivity's principal ones, which are found anew at each doping and temperature.", "While one sign of carrier conducts, the coefficient depends on how the relaxation time changes with energy, and not on its length. The second set of values has scattering in proportion to the density of states, which in doped crystals missed measurements by more, nearly always falling short, and sometimes had the wrong sign.", "The highest power factor is sought among the dopings of 10¹⁷ to 10²¹ per cm³ that give the coefficient the carriers' own sign, and leave the Fermi level within 0.5 eV of the gap.", "Doping only moves the Fermi level in the static crystal's bands, which is crude at 10²¹ per cm³. Phonon drag and polarons are left out, and whether the crystal can be so doped or so heated isn't calculated.", "The remaining notes are on the crystal's structure and ground state.", "r²SCAN puts Cu's and Ag's filled d levels too high, so such a compound's gap is typically 0.6 to 1.1 eV too narrow, and can close."], "caution": "Some of these results are doubtful; see the notes after them.", "values": {"net_doping_per_cm3": [1e+18, 1e+19, 1e+20, 1e+21], "seebeck_coefficient_microvolt_per_K": {"300 K": [-233, -83, -23, null], "600 K": [-324, -148, -47, null], "900 K": [-381, -197, -70, null]}, "seebeck_coefficient_with_scattering_by_density_of_states_microvolt_per_K": {"300 K": [-182, -46, -4, null], "600 K": [-266, -95, -9, null], "900 K": [-318, -135, -17, null]}, "seebeck_coefficient_by_axis_microvolt_per_K": {"best conducting": {"300 K": [-233, -82, -23, null], "600 K": [-324, -147, -47, null], "900 K": [-381, -196, -70, null]}, "second": {"300 K": [-233, -83, -24, null], "600 K": [-324, -148, -47, null], "900 K": [-381, -198, -71, null]}, "third": {"300 K": [-234, -83, -23, null], "600 K": [-325, -148, -47, null], "900 K": [-382, -197, -70, null]}}, "conductivity_over_relaxation_time_1e18_per_ohm_m_s": {"300 K": [0.21, 1.8, 12, null], "600 K": [0.19, 1.7, 12, null], "900 K": [0.17, 1.6, 12, null]}, "conductivity_over_relaxation_time_by_axis_1e18_per_ohm_m_s": {"best conducting": {"300 K": [0.22, 2.0, 13, null], "600 K": [0.2, 1.9, 13, null], "900 K": [0.18, 1.7, 12, null]}, "second": {"300 K": [0.2, 1.8, 12, null], "600 K": [0.18, 1.7, 12, null], "900 K": [0.16, 1.5, 11, null]}, "third": {"300 K": [0.2, 1.8, 12, null], "600 K": [0.18, 1.7, 11, null], "900 K": [0.16, 1.5, 11, null]}}, "undoped_seebeck_coefficient_microvolt_per_K": {"600 K": -659, "900 K": -466}, "undoped_seebeck_coefficient_with_scattering_by_density_of_states_microvolt_per_K": {"600 K": -868, "900 K": -563}, "undoped_seebeck_coefficient_by_axis_microvolt_per_K": {"best conducting": {"600 K": -633, "900 K": -485}, "second": {"600 K": -681, "900 K": -452}, "third": {"600 K": -666, "900 K": -460}}, "undoped_conductivity_over_relaxation_time_1e18_per_ohm_m_s": {"600 K": 0.00016, "900 K": 0.01}, "undoped_conductivity_over_relaxation_time_by_axis_1e18_per_ohm_m_s": {"best conducting": {"600 K": 0.00018, "900 K": 0.011}, "second": {"600 K": 0.00016, "900 K": 0.01}, "third": {"600 K": 0.00016, "900 K": 0.0099}}, "undoped_carriers_of_each_sign_per_cm3": {"600 K": 750000000000000.0, "900 K": 5.4e+16}, "fermi_level_above_the_conduction_band_bottom_eV": {"300 K": [0.0, 0.12, 0.45, null], "600 K": [-0.06, 0.1, 0.44, null], "900 K": [-0.15, 0.06, 0.43, null]}, "conductivity_mass_in_electron_masses": {"300 K": [0.14, 0.15, 0.23, null], "600 K": [0.15, 0.16, 0.24, null], "900 K": [0.17, 0.18, 0.24, null]}, "seebeck_mass_in_electron_masses": {"300 K": [0.13, 0.13, 0.17, null], "600 K": [0.13, 0.14, 0.17, null], "900 K": [0.14, 0.14, 0.17, null]}, "highest_power_factor_over_relaxation_time_1e10_W_per_m_K2_s": {"300 K": 1.4, "600 K": 3.8, "900 K": 6.8}, "doping_at_that_power_factor_per_cm3": {"300 K": 4e+18, "600 K": 1e+19, "900 K": 2e+19}, "seebeck_coefficient_at_that_power_factor_microvolt_per_K": {"300 K": -136, "600 K": -136, "900 K": -137}, "gap_of_these_bands_eV": 1.04}, "structure": {"cell": {"a": 12.29, "b": 6.011, "c": 5.883, "beta": 118.43}, "sites": [["Ag", "4c", 0.1139, 0, 0.8276], ["Ga", "4c", 0.1246, 0.4961, 0.3764], ["Se", "2a", 0, 0.7206, 0], ["Se", "4c", 0.2429, 0.2359, 0.2699], ["S", "2b", 0, 0.3002, 0.5]], "relaxed_in": "r²SCAN", "starting_structure": "a calculated one from the Materials Project"}, "ground_state": {"method": "r²SCAN", "program": "dft", "energy_above_hull_meV_per_atom": 2, "magnetic_order": "none"}, "notes_on_the_results": {"notes": ["The bands have a gap of 1.04 eV, against a gap of 1.07 eV without spin–orbit coupling.", "Within 0.3 eV of their bottom, the conduction bands have minima at Γ (one valley).", "The undoped values hang on the gap, and the coefficient above all on the assumption that electrons and holes have the same relaxation time. At 600 and 900 K they hold only for a perfect crystal, since a real one's defects can outnumber so few carriers. At 600 K the coefficient can be tens of μV/K off, since the sums count no state over 18 kT from the Fermi level. At 300 K the gap is too wide for the sums to give them.", "A null Seebeck coefficient at one doping is where the Fermi level would lie over 0.5 eV beyond the gap, which wasn't calculated."], "on_the_method": {"known_error": "In our only tests with gaps over 1 eV in r²SCAN, on three oxides and TiCoSb, whose gaps reach 2.2 eV, it fell short of all 14 measured coefficients, typically by a third."}}, "run_times": {"this_property": ["r²SCAN+SOC single point with band energies, 4 runs (8 atoms, 60 k-points): from 20 s (bands at 40 k-points) to 78 s (bands at 218 k-points) on 16 vCPUs (AMD EPYC), summing to 3.2 min.", "BoltzTraP2, band interpolation and Boltzmann transport (8 atoms, 10 bands, 479 irreducible k-points): 23 s on 4 vCPUs (AMD EPYC).", "BoltzTraP2, band interpolation and search for valleys (8 atoms, 10 bands, 479 irreducible k-points): 22 s on 4 vCPUs (AMD EPYC).", "Together these used 55 vCPU-minutes."]}}